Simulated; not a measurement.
{"series": "Ions by the loss of I from SiH₄₋ₙIₙ, in the gas", "what_changes": "the number of H ligands that I replaces, n", "about": "These values are gathered from the members' own records, and the series may have further members that aren't given here. A pair of members is compared in the methods that have both. The methods disagree on it if two put it in opposite orders, each by more than any stated margin, and it's otherwise too close to tell if one is within that margin. Signs are counted likewise. A percentage is null where the mean size is within the margin. Agreement between methods doesn't show that they're right.", "quantities": [{"quantity": "the threshold at 0 K of dissociative attachment, with the electron on what is lost, in eV", "methods_and_checks": ["A threshold is the least energy that an electron has to bring for the parts at rest, with no barrier or resonance calculated, and a negative one means that the step gives out energy. Single points in PySCF, in a triple-zeta basis with diffuse functions (quadruple zeta for CCSD(T)), on ωB97X-D3(BJ) structures, with a shared spin–orbit shift and, unless the value is vertical, zero-point energy. A member may never have been made. Each ion has the lowest form that any start reached. Other isomers weren't searched for, and may lie lower. Thresholds of attachment aren't checked against measurements."], "members": [{"member": "e⁻ + SiH3I → SiH3 + I⁻", "ωB97M-V": 0.18, "PBE0-D3(BJ)": 0.14, "r²SCAN-D4": 0.03, "B2GP-PLYP-D3(BJ)": 0.19, "CCSD(T)": 0.13}, {"member": "e⁻ + SiH2I2 → SiH2I + I⁻", "ωB97M-V": 0.12, "PBE0-D3(BJ)": 0.08, "r²SCAN-D4": -0.04, "B2GP-PLYP-D3(BJ)": 0.13, "CCSD(T)": 0.07}, {"member": "e⁻ + SiI4 → SiI3 + I⁻", "ωB97M-V": -0.15, "PBE0-D3(BJ)": -0.19, "r²SCAN-D4": -0.35, "B2GP-PLYP-D3(BJ)": -0.12, "CCSD(T)": -0.21}], "agreement": {"margin": 0.05, "all methods": {"on_each_member's_sign": {"agree": 1, "disagree": 0, "too_close_to_tell": 2}, "on_each_pair's_order": {"agree": 3, "disagree": 0}}, "PBE0-D3(BJ) against ωB97M-V": {"on_each_member's_sign": {"agree": 3, "disagree": 0}, "on_each_pair's_order": {"agree": 3, "disagree": 0}, "mean_difference": -0.04, "mean_absolute_difference_as_percent_of_the_mean_size": 26.7, "mean_absolute_difference_in_changes_between_members_as_percent_of_their_mean_size": 0.0}, "r²SCAN-D4 against ωB97M-V": {"on_each_member's_sign": {"agree": 1, "disagree": 0, "too_close_to_tell": 2}, "on_each_pair's_order": {"agree": 3, "disagree": 0}, "mean_difference": -0.17, "mean_absolute_difference_as_percent_of_the_mean_size": 113.3, "mean_absolute_difference_in_changes_between_members_as_percent_of_their_mean_size": 15.2}, "B2GP-PLYP-D3(BJ) against ωB97M-V": {"on_each_member's_sign": {"agree": 3, "disagree": 0}, "on_each_pair's_order": {"agree": 3, "disagree": 0}, "mean_difference": 0.0167, "mean_absolute_difference_as_percent_of_the_mean_size": 11.1, "mean_absolute_difference_in_changes_between_members_as_percent_of_their_mean_size": 6.1}, "CCSD(T) against ωB97M-V": {"on_each_member's_sign": {"agree": 3, "disagree": 0}, "on_each_pair's_order": {"agree": 3, "disagree": 0}, "mean_difference": -0.0533, "mean_absolute_difference_as_percent_of_the_mean_size": 35.6, "mean_absolute_difference_in_changes_between_members_as_percent_of_their_mean_size": 3.0}}}, {"quantity": "the threshold at 0 K of dissociative ionisation, in eV", "methods_and_checks": ["A threshold is the least energy that an electron has to bring for the parts at rest, with no barrier or resonance calculated, and a negative one means that the step gives out energy. Single points in PySCF, in a triple-zeta basis with diffuse functions (quadruple zeta for CCSD(T)), on ωB97X-D3(BJ) structures, with a shared spin–orbit shift and, unless the value is vertical, zero-point energy. A member may never have been made. Each ion has the lowest form that any start reached. Other isomers weren't searched for, and may lie lower. The check that follows covers only the members that are marked as within it. On 16 measured thresholds of dissociative ionisation (of halomethanes, three hydrides and three carbonyls), ωB97M-V is off by a mean of 0.25 eV (2.1%), which passes the limit of 3% that was set beforehand, as do its trends."], "members": [{"member": "e⁻ + SiH3I → SiH3⁺ + I + 2 e⁻", "ωB97M-V": 11.08, "PBE0-D3(BJ)": 11.33, "r²SCAN-D4": 11.37, "B2GP-PLYP-D3(BJ)": 11.12, "CCSD(T)": 11.16}, {"member": "e⁻ + SiH2I2 → SiH2I⁺ + I + 2 e⁻", "ωB97M-V": 10.61, "PBE0-D3(BJ)": 10.78, "r²SCAN-D4": 10.76, "B2GP-PLYP-D3(BJ)": 10.62, "CCSD(T)": 10.62}, {"member": "e⁻ + SiI4 → SiI3⁺ + I + 2 e⁻", "ωB97M-V": 10.0, "PBE0-D3(BJ)": 10.07, "r²SCAN-D4": 9.96, "B2GP-PLYP-D3(BJ)": 9.96, "CCSD(T)": 9.93}], "agreement": {"margin": 0.05, "all methods": {"on_each_member's_sign": {"agree": 3, "disagree": 0}, "on_each_pair's_order": {"agree": 3, "disagree": 0}}, "PBE0-D3(BJ) against ωB97M-V": {"on_each_member's_sign": {"agree": 3, "disagree": 0}, "on_each_pair's_order": {"agree": 3, "disagree": 0}, "mean_difference": 0.163, "mean_absolute_difference_as_percent_of_the_mean_size": 1.5, "mean_absolute_difference_in_changes_between_members_as_percent_of_their_mean_size": 16.7}, "r²SCAN-D4 against ωB97M-V": {"on_each_member's_sign": {"agree": 3, "disagree": 0}, "on_each_pair's_order": {"agree": 3, "disagree": 0}, "mean_difference": 0.133, "mean_absolute_difference_as_percent_of_the_mean_size": 1.5, "mean_absolute_difference_in_changes_between_members_as_percent_of_their_mean_size": 30.6}, "B2GP-PLYP-D3(BJ) against ωB97M-V": {"on_each_member's_sign": {"agree": 3, "disagree": 0}, "on_each_pair's_order": {"agree": 3, "disagree": 0}, "mean_difference": 0.00333, "mean_absolute_difference_as_percent_of_the_mean_size": 0.3, "mean_absolute_difference_in_changes_between_members_as_percent_of_their_mean_size": 7.4}, "CCSD(T) against ωB97M-V": {"on_each_member's_sign": {"agree": 3, "disagree": 0}, "on_each_pair's_order": {"agree": 3, "disagree": 0}, "mean_difference": 0.00667, "mean_absolute_difference_as_percent_of_the_mean_size": 0.5, "mean_absolute_difference_in_changes_between_members_as_percent_of_their_mean_size": 13.9}}}, {"quantity": "the threshold at 0 K of dissociative attachment, with the electron on what remains, in eV", "methods_and_checks": ["A threshold is the least energy that an electron has to bring for the parts at rest, with no barrier or resonance calculated, and a negative one means that the step gives out energy. Single points in PySCF, in a triple-zeta basis with diffuse functions (quadruple zeta for CCSD(T)), on ωB97X-D3(BJ) structures, with a shared spin–orbit shift and, unless the value is vertical, zero-point energy. A member may never have been made. Each ion has the lowest form that any start reached. Other isomers weren't searched for, and may lie lower. Thresholds of attachment aren't checked against measurements."], "members": [{"member": "e⁻ + SiH3I → SiH3⁻ + I", "ωB97M-V": 1.66, "PBE0-D3(BJ)": 1.79, "r²SCAN-D4": 1.76, "B2GP-PLYP-D3(BJ)": 1.86, "CCSD(T)": 1.69}, {"member": "e⁻ + SiH2I2 → SiH2I⁻ + I", "ωB97M-V": 0.78, "PBE0-D3(BJ)": 0.97, "r²SCAN-D4": 0.95, "B2GP-PLYP-D3(BJ)": 0.98, "CCSD(T)": 0.82}, {"member": "e⁻ + SiI4 → SiI3⁻ + I", "ωB97M-V": -0.57, "PBE0-D3(BJ)": -0.35, "r²SCAN-D4": -0.39, "B2GP-PLYP-D3(BJ)": -0.37, "CCSD(T)": -0.52}], "agreement": {"margin": 0.05, "all methods": {"on_each_member's_sign": {"agree": 3, "disagree": 0}, "on_each_pair's_order": {"agree": 3, "disagree": 0}}, "PBE0-D3(BJ) against ωB97M-V": {"on_each_member's_sign": {"agree": 3, "disagree": 0}, "on_each_pair's_order": {"agree": 3, "disagree": 0}, "mean_difference": 0.18, "mean_absolute_difference_as_percent_of_the_mean_size": 17.9, "mean_absolute_difference_in_changes_between_members_as_percent_of_their_mean_size": 4.0}, "r²SCAN-D4 against ωB97M-V": {"on_each_member's_sign": {"agree": 3, "disagree": 0}, "on_each_pair's_order": {"agree": 3, "disagree": 0}, "mean_difference": 0.15, "mean_absolute_difference_as_percent_of_the_mean_size": 15.0, "mean_absolute_difference_in_changes_between_members_as_percent_of_their_mean_size": 3.6}, "B2GP-PLYP-D3(BJ) against ωB97M-V": {"on_each_member's_sign": {"agree": 3, "disagree": 0}, "on_each_pair's_order": {"agree": 3, "disagree": 0}, "mean_difference": 0.2, "mean_absolute_difference_as_percent_of_the_mean_size": 19.9, "mean_absolute_difference_in_changes_between_members_as_percent_of_their_mean_size": 0.0}, "CCSD(T) against ωB97M-V": {"on_each_member's_sign": {"agree": 3, "disagree": 0}, "on_each_pair's_order": {"agree": 3, "disagree": 0}, "mean_difference": 0.04, "mean_absolute_difference_as_percent_of_the_mean_size": 4.0, "mean_absolute_difference_in_changes_between_members_as_percent_of_their_mean_size": 0.9}}}]}